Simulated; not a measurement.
{"material": "amorphous Sn₃₈In₃₆Hf₂₆ oxide", "family": "amorphous oxide semiconductors", "design": {"base": "In", "second": "Hf", "second_percent": 26, "third": "Sn", "third_percent": 38, "fourth": null, "fourth_percent": 0}, "nominal_atomic_percent": {"Hf": 9.22, "In": 12.77, "O": 64.54, "Sn": 13.48}, "method": "One cell of this glass, which learned potentials quenched from the melt and DFT then relaxed. One cell's values scatter about the glass's. Springs kept the hot anions from pairing. So fast a quench leaves more disorder than a real glass has, and the composition may really crystallise or unmix. VASP then calculated the cells in r²SCAN+rVV10 at one k-point, without spin. A cell counts as relaxed if no force is over 0.15 eV/Å. A learned potential proposes how the ions follow a strain or a field, and directions in which it slides are pinned. That can leave one cell's modulus a fifth too high. The moduli are Voigt's averages, an upper bound. Neighbours are counted within 1.32 times the cation's usual distance to its three nearest anions, and their means are over the cations. The mean bond length averages each kind of bond's median. The formation energy is from the elements' crystals and molecules, whose runs had their own cutoff and k-meshes, with no correction. The electrons' responses are plain r²SCAN's. ε∞ is from our DFT code, by perturbation theory on a 3×3×3 mesh, with the cells as VASP had relaxed them. The ions' part of κ is VASP's, with Born charges from a finite field at one k-point. The spectrum is VASP's, of independent electrons on a 3×3×3 mesh, with the empty bands raised by HSE06's shift. Tauc's line is fitted where α is 30,000 to 200,000 per cm, and no gap is given where it ends well below the cells' lowest transitions. The index is at 633 nm, from our DFT code's ε∞, with that spectrum's dispersion.", "check_against_measurements": {"summary": "Against measurements on dense films and bulk glasses of oxides and oxynitrides, this method's mean error, and its root-mean-square error in a change, were: density 1% low and 5% (45 cases); Young's modulus 18% low and 21% (29 cases); index 1% high and 3% (34 cases); dielectric constant κ 3% low and 37% (76 cases); Tauc gap 13% low and 23% (31 cases, and 1 with no value). Over amorphous materials of all sorts, they were 1% high and 2% for 50 bond lengths, and 1% high and 13% for 53 coordination numbers. No formation energy or thermal conductivity was compared. Those cases had ε∞ from VASP's finite field at one k-point, so the index and κ with our DFT code's ε∞ haven't been compared with measurements.", "properties": {"density": {"bar": "met", "least_change_taken_as_resolved": "12%"}, "Young's modulus": {"bar": "missed, with an error in a change of 21% (23% among films), against a bar of 11% and 64% for predicting no change", "least_change_taken_as_resolved": "26%"}, "refractive index": {"bar": "missed, with an error in a change of 4.1% among films, against a bar of 3.5% and 19% for predicting no change", "least_change_taken_as_resolved": "7%"}, "dielectric constant κ": {"bar": "missed, with an error in a change of 37% (45% among films), against a bar of 15% and 90% for predicting no change", "least_change_taken_as_resolved": "57%"}, "mean bond length": {"bar": "missed, with an error in a change of 2.7% among films, against a bar of 2% and 22% for predicting no change", "least_change_taken_as_resolved": "4%"}, "mean coordination number": {"bar": "missed, with an error in a change of 13% (15% among films), against a bar of 10% and 69% for predicting no change", "least_change_taken_as_resolved": "17%"}}}, "atoms_in_the_cell": {"Hf": 9, "In": 14, "O": 67, "Sn": 14}, "density_g_per_cm3": 7.295, "youngs_modulus_gpa": 111.312, "mean_coordination": 6.027, "mean_bond_length_angstrom": 2.12, "formation_energy_ev_per_atom": -2.257, "static_dielectric_constant": 20.583, "refractive_index": 2.108, "bulk_modulus_gpa": 106.825, "shear_modulus_gpa": 41.962, "electronic_dielectric_constant": 4.266, "hse06_gap_between_levels_at_gamma_ev": 2.671, "failures": [], "structure_from_the_learned_potential": {"cubic_cell_side_angstrom": 11.084, "positions_angstrom": {"Hf": [[9.711, 0.926, 1.705], [9.271, 3.573, 5.128], [6.205, 1.357, 0.841], [3.65, 7.993, 4.021], [10.274, 4.182, 8.295], [5.74, 7.0, 0.701], [8.367, 6.315, 2.978], [4.345, 10.538, 6.397], [2.622, 5.042, 1.185]], "In": [[2.435, 8.02, 10.014], [2.502, 4.54, 8.845], [3.852, 9.87, 1.21], [9.024, 6.649, 6.088], [0.322, 8.931, 1.736], [6.973, 8.92, 5.704], [8.207, 7.278, 9.363], [0.576, 6.311, 3.47], [6.306, 3.999, 9.091], [4.714, 2.826, 6.649], [6.002, 4.06, 3.181], [1.363, 2.194, 6.587], [9.566, 0.227, 4.668], [5.784, 9.526, 9.311]], "O": [[6.564, 6.071, 10.013], [5.102, 9.158, 4.815], [2.766, 9.594, 5.537], [10.671, 7.867, 6.444], [1.154, 4.28, 4.533], [7.748, 4.432, 4.09], [4.45, 8.446, 10.584], [0.564, 4.615, 1.912], [4.374, 10.725, 8.477], [8.472, 2.518, 1.669], [4.64, 1.112, 5.221], [3.22, 6.583, 8.102], [10.193, 2.252, 3.737], [9.055, 5.465, 1.062], [8.846, 9.926, 6.074], [5.134, 8.618, 7.464], [6.424, 2.274, 7.703], [7.168, 8.658, 10.668], [4.189, 3.147, 8.91], [0.313, 10.952, 5.875], [7.405, 7.362, 7.36], [1.907, 6.802, 5.253], [1.036, 6.929, 1.32], [9.713, 0.439, 8.068], [1.87, 1.602, 4.463], [6.522, 5.595, 2.024], [1.955, 9.389, 0.423], [1.853, 0.676, 9.987], [1.319, 8.777, 8.273], [1.752, 5.97, 10.316], [6.383, 10.736, 6.48], [4.284, 5.678, 0.476], [2.936, 5.954, 3.124], [4.497, 3.655, 4.569], [5.856, 10.477, 1.574], [10.111, 1.221, 10.713], [2.882, 3.227, 2.446], [7.931, 0.339, 0.433], [9.722, 9.854, 0.748], [8.386, 10.921, 2.965], [4.475, 6.486, 5.309], [8.36, 1.736, 5.593], [9.907, 6.131, 9.533], [7.324, 10.967, 9.04], [8.936, 4.761, 6.842], [9.576, 8.998, 8.994], [10.587, 3.854, 10.569], [10.04, 7.55, 2.75], [0.947, 2.962, 8.652], [0.696, 5.426, 7.727], [6.561, 3.144, 11.003], [2.852, 3.935, 6.663], [0.534, 1.758, 1.507], [2.343, 3.538, 10.907], [3.065, 1.215, 7.215], [11.014, 10.725, 3.082], [7.34, 7.809, 1.976], [8.443, 3.684, 9.227], [4.583, 0.811, 10.963], [10.584, 2.967, 6.593], [3.159, 11.084, 2.849], [9.898, 5.52, 4.387], [4.476, 8.038, 2.198], [7.747, 7.347, 4.628], [5.553, 2.143, 2.552], [5.63, 4.823, 7.311], [1.785, 8.72, 3.326]], "Sn": [[7.741, 0.836, 7.28], [1.61, 10.569, 4.211], [7.691, 9.647, 1.52], [0.831, 2.226, 10.615], [10.912, 5.775, 0.19], [8.542, 3.732, 0.136], [9.135, 10.732, 9.931], [2.997, 5.017, 4.95], [10.517, 9.713, 7.306], [1.391, 7.154, 7.129], [5.146, 6.687, 7.22], [0.918, 2.945, 3.061], [3.559, 1.256, 9.278], [3.829, 1.778, 3.542]]}}, "structure_relaxed_by_dft": {"cubic_cell_side_angstrom": 11.063, "positions_angstrom": {"Hf": [[9.667, 0.971, 1.719], [9.266, 3.588, 5.116], [6.158, 1.361, 0.825], [3.643, 7.971, 4.009], [10.26, 4.204, 8.278], [5.733, 6.995, 0.71], [8.363, 6.304, 2.971], [4.323, 10.498, 6.427], [2.695, 4.889, 1.153]], "In": [[2.372, 7.956, 10.11], [2.518, 4.517, 8.773], [3.844, 9.874, 1.193], [9.034, 6.665, 6.07], [0.294, 8.969, 1.733], [6.981, 8.935, 5.641], [8.191, 7.263, 9.339], [0.61, 6.357, 3.436], [6.294, 4.003, 9.056], [4.703, 2.801, 6.634], [6.001, 4.042, 3.176], [1.339, 2.127, 6.578], [9.551, 0.244, 4.677], [5.76, 9.476, 9.295]], "O": [[6.586, 6.04, 10.014], [5.085, 9.147, 4.802], [2.747, 9.538, 5.552], [10.683, 7.883, 6.423], [1.15, 4.273, 4.504], [7.734, 4.447, 4.096], [4.421, 8.378, 10.566], [0.637, 4.663, 1.871], [4.403, 10.743, 8.496], [8.445, 2.573, 1.676], [4.647, 1.087, 5.232], [3.232, 6.539, 8.047], [10.165, 2.264, 3.705], [9.058, 5.481, 1.061], [8.851, 9.91, 6.078], [5.049, 8.608, 7.458], [6.426, 2.284, 7.689], [7.138, 8.628, 10.663], [4.191, 3.127, 8.872], [0.333, 10.952, 5.898], [7.362, 7.369, 7.339], [1.94, 6.788, 5.246], [0.95, 7.058, 1.171], [9.699, 0.444, 8.082], [1.868, 1.596, 4.446], [6.54, 5.569, 2.011], [1.95, 9.441, 0.439], [1.771, 0.636, 9.877], [1.308, 8.75, 8.325], [1.806, 5.855, 10.321], [6.371, 10.7, 6.501], [4.337, 5.603, 0.486], [2.91, 5.932, 3.084], [4.486, 3.629, 4.549], [5.84, 10.458, 1.564], [10.069, 1.224, 10.709], [2.901, 3.173, 2.431], [7.901, 0.374, 0.46], [9.675, 9.85, 0.752], [8.365, 10.915, 2.979], [4.498, 6.453, 5.25], [8.343, 1.745, 5.591], [9.901, 6.121, 9.487], [7.294, 10.951, 9.049], [8.921, 4.78, 6.829], [9.545, 8.983, 8.992], [10.556, 3.842, 10.548], [10.015, 7.563, 2.78], [0.93, 2.966, 8.623], [0.705, 5.441, 7.701], [6.522, 3.138, 10.969], [2.832, 3.89, 6.626], [0.52, 1.778, 1.491], [2.398, 3.404, 10.862], [3.049, 1.166, 7.201], [10.992, 10.726, 3.09], [7.322, 7.8, 1.989], [8.423, 3.68, 9.202], [4.489, 0.813, 10.996], [10.563, 2.972, 6.574], [3.156, 11.028, 2.876], [9.908, 5.515, 4.361], [4.462, 8.018, 2.182], [7.732, 7.333, 4.617], [5.555, 2.116, 2.558], [5.611, 4.813, 7.276], [1.749, 8.668, 3.334]], "Sn": [[7.724, 0.84, 7.283], [1.603, 10.533, 4.223], [7.672, 9.64, 1.537], [0.803, 2.197, 10.564], [10.906, 5.756, 0.168], [8.49, 3.772, 0.132], [9.095, 10.717, 9.931], [2.99, 4.995, 4.929], [10.518, 9.705, 7.327], [1.425, 7.17, 7.117], [5.151, 6.683, 7.162], [0.922, 2.951, 3.045], [3.511, 1.258, 9.283], [3.836, 1.739, 3.558]]}}, "run_times": ["r²SCAN response to a field in our DFT code, 4 runs (96 to 104 atoms): 34 to 42 s each on one H100."]}